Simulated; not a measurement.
{"material": "amorphous SiO₂/largely crystalline HfO₂ with an oxide layer of 75% P and 25% Nd", "family": "dipole layers between amorphous silica and largely crystalline hafnia", "design": {"dopant": "P", "codopant": "Nd", "share": 25}, "added_cations_1e14_per_cm2": {"Nd": 1.81, "P": 5.44}, "method": "Learned potentials made this structure. NEP89 quenched the two films, and PET-MAD relaxed them, and then, with every mass set to 25 u, melted the middle of the stack at 5000 K, held it at 3200 K for 4.5 ps, cooled it to 1400 K in 9 ps and then to 100 K, and relaxed it. r²SCAN in our DFT code at 500 eV (PAW, Γ point, dipole correction) then relaxed it for up to 12 steps, towards 0.12 eV/Å. Atoms tagged 0 stayed where the potentials put them, and those tagged 2 moved as one body. The undoped stacks' and crystalline oxides' values were calculated beforehand in our DFT code, with the same PAW files. A threshold shift is the vacuum step of a blank, which is the same stack with a layer of HfO₂, less this stack's. The learned potential is poor for open 4f shells, so it melted La in place of Nd, and only the DFT relaxation tells the two apart. There Nd is trivalent, with its 4f electrons held in the core, so their levels are left out of the gap. In trials with P alone, no chain of bonds joined the silica to the hafnia in 3 of 16 cells. The shift of such a cell is that of two separate faces with the oxide between them, and not of a bonded gate stack.", "check_against_measurements": "This method missed its check: for six elements, differences between mean shifts were 0.32 V off, where 0.25 was allowed and predicting no change gives 0.44. That supports a large change's direction, and not its size. The other quantities are unchecked. No measured shift was compared for Nd. No measured shift was compared for P.", "limits": "There is no silicon channel, gate metal or fixed charge, and the layer was put at the interface by hand. The potentials have no explicit long-range electrostatics. PET-MAD's energies favour large dipoles more than r²SCAN's do, so it probably exaggerates differences between layers. The slab's free faces can set its gap. The melt's height is fixed by an assumed volume for each oxide, which the added thickness mostly repeats.", "note": "This is one small glass. Its step scatters from glass to glass by 0.6 to 1.2 V, depending on the layer, so only the mean of many is a prediction. A state's shares are as our DFT code divides it among the atoms, and another division would give other shares.", "caution": "Some of these results are doubtful; see the notes after them.", "zero_of_the_shifts": "The blank only adds HfO₂ to HfO₂, which should shift nothing, yet its vacuum step lies 0.26 ± 0.05 V from that of the stack with no layer, for an unknown cause. So the zero of these shifts is unsure by about that much, and those from the blank were mostly more negative than the measured ones.", "threshold_shift_of_all_cells_V": {"mean": -0.706, "standard_error": 0.099, "cells": 126, "mean_from_the_stack_with_no_layer": -0.432}, "r2SCAN": {"vacuum_step_hafnia_less_silica_eV": -0.071, "slab_gap_eV": 3.85, "highest_filled_state_shares": {"Si": 0.0, "O": 0.93, "Hf": 0.07, "P": 0.0, "Nd": 0.0}, "lowest_empty_state_shares": {"Si": 0.0, "O": 0.38, "Hf": 0.61, "P": 0.0, "Nd": 0.0}, "threshold_shift_V": -1.17, "largest_force_left_eV_per_angstrom": 0.119, "dopants": {"Nd": {"effective_coordination_number": 4.38, "oxygen_bond_angstrom": 2.34, "share_of_its_oxygens_on_Si": 0.0, "share_of_its_oxygens_on_Hf": 0.7}, "P": {"effective_coordination_number": 3.92, "oxygen_bond_angstrom": 1.54, "share_of_its_oxygens_on_Si": 0.17, "share_of_its_oxygens_on_Hf": 0.57}}, "Si_O_Si_bridges": 46, "oxygens_on_one_Si": 4, "O_O_bonds": 0}, "structure_from_the_learned_potentials": {"cell_angstrom": [10.5, 10.5, 30.0], "elements": "Si Si O O O O Si Si O Si Si Si O O Si O O O O O Si Si Si O Si Si O O Si Si O Si O O O O O Si Si O O O O O O O O O O O Si O Si O O O Si O O O Si O O O O O O O O Si Si O O O O O Hf Hf Hf O O O Hf O O O O O Hf O Hf O Hf O O O O Hf O O Hf O Hf Hf Hf O O Hf Hf O Hf O O O O O Hf O O O O O Hf Hf Hf O Hf O Hf O O O O O O Hf O O O O O Hf O Hf O O O P O O O P Nd O O P O P Nd O O O P P O O O O O O", "tags": "11101110100010000010101010011111000100001110011001001010010111100110010111211111121212222121212112221222111211222212111221212112221111222222112111111111111111111111111111", "positions_angstrom": [[1.554, 0.153, 12.193], [8.084, 1.054, 9.133], [2.075, 5.751, 9.57], [2.651, 1.291, 7.182], [3.578, 7.476, 13.111], [8.144, 9.594, 12.319], [4.52, 7.868, 11.827], [8.625, 1.405, 6.073], [7.7, 6.882, 12.579], [2.862, 2.906, 7.113], [1.826, 6.92, 8.466], [10.411, 3.842, 6.023], [5.088, 6.589, 11.04], [6.499, 3.457, 7.346], [7.624, 4.631, 7.39], [4.256, 3.054, 6.191], [7.015, 5.874, 6.566], [8.949, 10.359, 5.65], [5.814, 8.709, 12.293], [7.37, 8.236, 5.524], [9.026, 0.387, 11.907], [3.783, 0.12, 7.22], [2.698, 4.313, 9.989], [3.461, 9.398, 6.189], [7.328, 8.284, 11.822], [7.291, 8.768, 8.731], [8.755, 1.414, 7.716], [1.24, 8.667, 16.88], [9.051, 3.265, 12.579], [7.715, 3.848, 10.126], [8.42, 1.735, 12.638], [5.246, 5.085, 11.591], [2.096, 7.242, 5.32], [6.136, 8.044, 7.841], [7.091, 1.838, 5.587], [2.469, 3.799, 13.815], [9.135, 4.276, 6.936], [0.604, 6.722, 5.807], [6.324, 7.329, 6.377], [3.176, 3.6, 8.571], [2.119, 1.575, 12.637], [10.485, 0.101, 12.473], [7.311, 2.36, 9.659], [7.843, 4.937, 8.954], [9.776, 2.42, 5.441], [7.482, 8.105, 10.209], [1.589, 8.373, 9.144], [1.421, 3.504, 6.606], [3.222, 7.095, 7.642], [9.05, 3.755, 11.027], [3.409, 7.758, 6.164], [8.639, 8.682, 7.772], [7.217, 5.615, 13.501], [4.869, 7.239, 5.655], [3.647, 8.682, 10.811], [10.0, 7.893, 5.542], [8.78, 8.806, 6.123], [1.88, 10.488, 10.618], [7.026, 10.352, 8.979], [6.534, 4.325, 11.071], [1.603, 3.101, 12.596], [5.65, 5.253, 13.178], [1.656, 3.607, 11.039], [5.224, 0.85, 6.995], [3.758, 9.966, 8.681], [0.069, 3.24, 13.079], [3.972, 4.323, 11.012], [0.204, 5.249, 5.186], [0.657, 6.54, 7.424], [2.69, 9.392, 9.754], [5.748, 2.313, 6.474], [9.124, 0.608, 10.303], [4.192, 2.11, 14.476], [5.0, 1.26, 20.074], [7.923, 2.575, 24.808], [9.254, 2.482, 15.941], [4.612, 8.616, 17.176], [5.041, 4.578, 20.603], [5.025, 8.11, 20.5], [3.559, 1.23, 17.954], [3.749, 9.059, 18.838], [2.674, 6.079, 24.802], [10.157, 7.725, 20.694], [10.365, 2.578, 24.751], [0.701, 9.485, 21.144], [7.925, 6.073, 24.803], [2.667, 9.578, 24.806], [10.319, 7.83, 22.794], [9.07, 7.827, 24.381], [4.343, 6.258, 19.424], [6.483, 9.574, 23.281], [6.618, 3.09, 21.077], [9.071, 0.824, 24.383], [1.653, 1.634, 20.726], [7.596, 4.321, 22.992], [6.035, 8.248, 15.308], [9.168, 9.015, 19.472], [3.817, 0.826, 24.381], [5.069, 0.825, 22.796], [7.598, 0.822, 22.995], [4.055, 5.288, 17.653], [5.07, 7.824, 22.794], [3.817, 7.828, 24.378], [3.82, 4.327, 24.383], [0.074, 0.692, 20.141], [6.517, 9.565, 21.17], [8.496, 4.218, 18.824], [1.234, 6.08, 23.275], [7.696, 9.398, 18.111], [6.105, 6.129, 21.188], [6.483, 6.074, 23.28], [7.597, 7.826, 22.993], [5.069, 4.325, 22.798], [10.321, 0.826, 22.795], [1.453, 0.004, 18.754], [10.366, 6.079, 24.748], [2.071, 0.246, 16.844], [3.576, 9.794, 15.93], [6.157, 2.224, 16.294], [2.347, 7.83, 22.987], [2.348, 0.829, 22.99], [5.85, 10.23, 17.132], [6.482, 2.572, 23.281], [5.474, 1.755, 18.045], [1.231, 9.579, 23.276], [7.273, 0.806, 18.86], [6.919, 1.012, 20.745], [10.361, 9.579, 24.751], [1.234, 2.578, 23.278], [2.672, 2.578, 24.807], [2.955, 4.326, 20.631], [9.081, 6.102, 20.877], [8.957, 1.923, 20.723], [5.07, 3.811, 18.643], [5.108, 9.574, 24.749], [9.07, 4.323, 24.379], [5.114, 2.574, 24.755], [5.116, 6.078, 24.754], [7.919, 9.575, 24.814], [2.348, 4.328, 22.992], [6.19, 8.327, 18.811], [8.828, 4.079, 20.691], [10.32, 4.324, 22.793], [3.158, 0.311, 19.969], [3.699, 9.405, 21.228], [7.35, 6.033, 15.079], [9.962, 1.509, 18.078], [3.14, 3.022, 15.063], [3.67, 4.152, 15.978], [8.411, 0.115, 16.519], [2.236, 9.538, 13.193], [2.072, 7.962, 13.234], [10.17, 4.105, 17.396], [1.345, 6.308, 20.639], [0.431, 4.072, 19.974], [9.573, 1.137, 16.597], [3.084, 6.997, 16.692], [1.722, 4.93, 19.959], [5.922, 0.592, 14.977], [1.696, 7.563, 14.682], [2.08, 2.247, 15.849], [5.66, 6.455, 16.894], [6.777, 7.126, 16.024], [1.601, 7.35, 16.272], [2.071, 5.018, 18.443], [1.155, 7.442, 12.225], [0.263, 0.445, 15.924], [0.645, 6.211, 16.47], [8.175, 4.321, 13.43], [7.926, 7.668, 16.857]]}, "structure_after_r2SCAN": {"cell_angstrom": [10.5, 10.5, 30.0], "elements": "Si Si O O O O Si Si O Si Si Si O O Si O O O O O Si Si Si O Si Si O O Si Si O Si O O O O O Si Si O O O O O O O O O O O Si O Si O O O Si O O O Si O O O O O O O O Si Si O O O O O Hf Hf Hf O O O Hf O O O O O Hf O Hf O Hf O O O O Hf O O Hf O Hf Hf Hf O O Hf Hf O Hf O O O O O Hf O O O O O Hf Hf Hf O Hf O Hf O O O O O O Hf O O O O O Hf O Hf O O O P O O O P Nd O O P O P Nd O O O P P O O O O O O", "tags": "11101110100010000010101010011111000100001110011001001010010111100110010111211111121212222121212112221222111211222212111221212112221111222222112111111111111111111111111111", "positions_angstrom": [[1.595, 0.199, 12.186], [8.083, 1.057, 9.137], [2.086, 5.762, 9.561], [2.651, 1.291, 7.182], [3.628, 7.495, 13.045], [8.155, 9.656, 12.288], [4.564, 7.866, 11.751], [8.625, 1.405, 6.073], [7.764, 6.938, 12.492], [2.862, 2.906, 7.113], [1.826, 6.92, 8.466], [10.411, 3.842, 6.023], [5.16, 6.588, 10.985], [6.499, 3.457, 7.346], [7.624, 4.631, 7.39], [4.256, 3.054, 6.191], [7.015, 5.874, 6.566], [8.949, 10.359, 5.65], [5.831, 8.768, 12.161], [7.37, 8.236, 5.524], [9.064, 0.432, 11.9], [3.783, 0.12, 7.22], [2.722, 4.33, 9.977], [3.461, 9.398, 6.189], [7.36, 8.337, 11.781], [7.291, 8.768, 8.731], [8.755, 1.414, 7.716], [1.525, 9.097, 16.519], [9.106, 3.314, 12.567], [7.719, 3.843, 10.127], [8.467, 1.779, 12.646], [5.281, 5.101, 11.594], [2.096, 7.242, 5.32], [6.136, 8.044, 7.841], [7.091, 1.838, 5.587], [2.592, 4.011, 13.568], [9.135, 4.276, 6.936], [0.604, 6.722, 5.807], [6.324, 7.329, 6.377], [3.176, 3.6, 8.571], [2.161, 1.623, 12.634], [10.523, 0.135, 12.452], [7.303, 2.362, 9.642], [7.843, 4.937, 8.954], [9.776, 2.42, 5.441], [7.54, 8.113, 10.18], [1.567, 8.393, 9.098], [1.421, 3.504, 6.606], [3.222, 7.095, 7.642], [9.072, 3.75, 10.996], [3.409, 7.758, 6.164], [8.639, 8.682, 7.772], [7.3, 5.701, 13.458], [4.869, 7.239, 5.655], [3.637, 8.617, 10.737], [10.0, 7.893, 5.542], [8.78, 8.806, 6.123], [1.918, 10.511, 10.61], [7.026, 10.352, 8.979], [6.53, 4.282, 11.074], [1.659, 3.156, 12.528], [5.726, 5.349, 13.16], [1.666, 3.571, 10.948], [5.224, 0.85, 6.995], [3.758, 9.966, 8.681], [0.134, 3.297, 13.028], [3.983, 4.374, 11.003], [0.204, 5.249, 5.186], [0.657, 6.54, 7.424], [2.677, 9.388, 9.739], [5.748, 2.313, 6.474], [9.148, 0.644, 10.291], [4.547, 2.538, 14.006], [5.283, 1.668, 19.834], [8.227, 2.969, 24.537], [9.534, 2.932, 15.776], [4.89, 8.96, 16.97], [5.326, 4.942, 20.325], [5.335, 8.465, 20.256], [3.879, 1.55, 17.722], [3.928, 9.432, 18.526], [2.977, 6.474, 24.531], [10.487, 8.123, 20.411], [10.668, 2.972, 24.48], [1.025, 9.882, 20.878], [8.229, 6.468, 24.532], [2.97, 9.973, 24.535], [10.622, 8.225, 22.523], [9.373, 8.221, 24.11], [4.616, 6.606, 19.123], [6.786, 9.969, 23.01], [6.91, 3.499, 20.816], [9.374, 1.218, 24.112], [1.942, 2.056, 20.48], [7.899, 4.716, 22.72], [6.359, 8.558, 14.949], [9.46, 9.416, 19.22], [4.12, 1.22, 24.11], [5.372, 1.219, 22.525], [7.902, 1.217, 22.724], [4.319, 5.605, 17.375], [5.373, 8.218, 22.523], [4.12, 8.222, 24.107], [4.123, 4.721, 24.112], [0.362, 1.109, 19.907], [6.827, 9.948, 20.904], [8.683, 4.675, 18.667], [1.537, 6.474, 23.004], [7.994, 9.779, 17.862], [6.383, 6.508, 20.908], [6.787, 6.468, 23.009], [7.9, 8.22, 22.722], [5.372, 4.72, 22.527], [10.624, 1.22, 22.524], [1.716, 0.444, 18.492], [10.669, 6.473, 24.477], [2.404, 0.601, 16.591], [3.956, 10.186, 15.626], [6.35, 2.543, 15.998], [2.65, 8.225, 22.716], [2.652, 1.224, 22.719], [6.165, 10.546, 16.873], [6.786, 2.966, 23.01], [5.785, 2.104, 17.771], [1.534, 9.974, 23.005], [7.556, 1.18, 18.615], [7.192, 1.405, 20.496], [10.664, 9.974, 24.48], [1.537, 2.973, 23.007], [2.975, 2.973, 24.536], [3.238, 4.691, 20.363], [9.415, 6.518, 20.67], [9.244, 2.349, 20.495], [5.346, 4.156, 18.358], [5.411, 9.969, 24.478], [9.374, 4.718, 24.108], [5.417, 2.969, 24.484], [5.419, 6.473, 24.483], [8.222, 9.97, 24.543], [2.651, 4.722, 22.72], [6.444, 8.724, 18.564], [9.072, 4.49, 20.518], [10.623, 4.719, 22.522], [3.438, 0.718, 19.709], [4.024, 9.786, 20.925], [7.544, 6.24, 14.98], [10.227, 1.99, 17.899], [3.495, 3.345, 14.737], [3.973, 4.525, 15.608], [8.756, 0.523, 16.336], [2.284, 9.563, 13.15], [2.121, 7.986, 13.134], [10.375, 4.481, 17.313], [1.658, 6.683, 20.263], [0.689, 4.454, 19.711], [9.874, 1.586, 16.419], [3.264, 7.321, 16.498], [2.01, 5.268, 19.662], [6.0, 0.838, 14.729], [1.689, 7.535, 14.551], [2.568, 2.482, 15.578], [5.858, 6.898, 16.653], [7.025, 7.478, 15.776], [1.775, 7.672, 16.156], [2.368, 5.234, 18.144], [1.227, 7.501, 12.09], [0.579, 0.939, 15.74], [0.764, 6.669, 16.626], [8.233, 4.395, 13.378], [8.166, 8.036, 16.603]]}, "notes_on_the_results": {"known_limit": "Where our DFT code holds a lanthanide's 4f shell in the core, it uses pslibrary's PAW files with an added f projector. That projector was set by agreement with VASP, so a repeat in VASP isn't wholly independent. "}, "run_times": ["melt and quench of 2 cells with the learned potential PET-MAD, 64 runs (170 atoms): 2,519 to 5,143 s each on 4 vCPUs (AMD EPYC, Intel Xeon).", "r²SCAN relaxation in our DFT code, 127 runs (170 atoms): 147 to 1,183 s each on 16 vCPUs (AMD EPYC, Intel Xeon).", "HSE06 single point in our DFT code, 4 runs (170 atoms): 701 to 963 s each on 16 vCPUs (Intel Xeon).", "r²SCAN relaxation in our DFT code (170 atoms): 905 s on 16 vCPUs (Intel Xeon)."]}